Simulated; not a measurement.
{"formula": "Mg3Au3Al2", "space_group": "P6_3/mcm", "property": "optical response and colour of a metal", "method": {"name": "r²SCAN", "program": "dft", "known_error": "In our tests on 21 metals, its reflectance near 633 nm missed the measured one by 4 percentage points in the median, but by 19 to 28 in copper, TiN and AuAl₂, and in an earlier test by 38 in VN."}, "notes": ["The spectrum is that of independent particles, without local fields or spin–orbit coupling. The free electrons' damping isn't calculated, but taken as 0.1 eV. The transitions between bands are smeared by 0.1 eV, and their lifetimes, which would smooth peaks and dips, are left out.", "A reflectance is a flat surface's at normal incidence, and the colour is that of its mirror reflection in daylight. They and ε are means over polarisations. The film is free-standing and has that mean ε, and the sunlight is AM1.5G. The sphere is far smaller than the wavelength, and a value for a range is a mean over photon energy.", "r²SCAN puts the filled d bands of Au too high, so any transitions from them begin too low, in a true metal by some tenths of an eV.", "The lowest plasmon is taken as the first energy at which ε₁ rises through zero with an ε₂ under 2, or under 5 if that zero is sharp. The strongest peak of energy loss can lie far higher. Over 8 eV ε₁ often grazes zero, so the plasmon can be many eV wide, and another zero could have counted. Its energy hasn't been tested against measurement."], "values": {"unscreened_plasma_energy_of_free_electrons_eV": 5.15, "least_unscreened_plasma_energy_over_polarisations_eV": 4.97, "polarisation_of_plasmon_and_onset": "none, as they are those of the mean ε", "lowest_plasmon_eV": 9.74, "interband_onset_eV": null, "reflectance_percent": {"450 nm": 71, "550 nm": 74, "633 nm": 74, "650 nm": 75}, "permittivity_at_633_nm": {"ε1": -19, "ε2": 21}, "interband_ε2": {"0.5 eV": 127, "0.75 eV": 69, "1 eV": 59, "1.25 eV": 43, "1.5 eV": 35, "2 eV": 20, "3 eV": 9.4, "5 eV": 2.8}, "plasmonic_quality_−ε1/ε2_at_633_nm": 0.9, "colour_CIELAB": {"L*": 89, "a*": 0, "b*": 2, "C*": 2}, "sunlight_absorbed_by_an_opaque_piece_percent": 24, "daylight_through_a_10_nm_film_percent": 19, "width_of_hyperbolic_range_eV": 0.0, "absorption_of_a_small_sphere_in_water_um2_per_um3": {"400 to 700 nm": 12, "700 to 1350 nm": 2.6}, "mean_interband_ε2_from_800_to_2500_nm": 60}, "structure": {"cell": {"a": 7.859, "c": 5.325}, "sites": [["Mg", "6g", 0.2495, 0, 0.25], ["Au", "6g", 0.6033, 0, 0.25], ["Al", "4d", "1/3", "2/3", 0]], "relaxed_in": "r²SCAN", "starting_structure": "a calculated one from the Alexandria database"}, "ground_state": {"method": "r²SCAN", "program": "dft", "energy_above_hull_meV_per_atom": 29, "magnetic_order": "none"}, "notes_on_the_results": {"notes": ["The free electrons' plasma energy is 5.15 eV (5.0 across c and 5.5 along c). With the transitions between bands, the lowest plasmon lies at 9.74 eV, where the mean ε₁ rises through zero and ε₂, with the free electrons' part, is 1.9.", "The mean ε₂ of the transitions between bands is already over 1 at 0.3 eV, the lowest energy that is looked at, so no onset is given. A clear window, in which it stays under 1 just above the plasmon, is looked for only where the plasmon lies under 5 eV.", "At 633 nm, depending on the polarisation, it reflects 73% across c and 78% along c, a contrast of 5 points.", "The absorption of a small sphere of it in water has no strong, clear peak between 0.5 and 5 eV, but rises to 182 μm² per μm³ by 5 eV. The sphere's plasmon needs ε₁ near −3.5 and a small ε₂."]}, "run_times": {"this_property": ["r²SCAN single point with independent-particle optics (16 atoms, 288 k-points, 179 bands, k·p interpolation between the k-points): 70 s on 4 vCPUs (AMD EPYC)."]}}